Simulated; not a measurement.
{"formula": "Ce4AsP3", "space_group": "Pmmm", "property": "magnetic ground state among collinear orders", "method": {"name": "r²SCAN+rVV10", "program": "dft", "known_error": "On compounds of Ce, Yb and the actinides in our tests, it told rightly whether a magnet has a net moment or is an antiferromagnet in 29 of 41, and gave moments to 30 of 43 that have no magnetic order. Its competing phases and elements may have used any of our builds. Put on one zero, their energies agreed within 0.13 meV per atom in nine of ten, but about one magnetic run in fifty ended in another state."}, "notes": ["The moments are spins alone, and a site's is that within a sphere whose radius is about 0.4 of its atom's shortest bond.", "A label such as Ce1 counts that element's sites, in the structure's order.", "The polarisation is averaged over about 0.1 eV.", "r²SCAN leaves the 4f electron of trivalent Ce at the Fermi level, which can make an insulator a metal. A partly filled 4f shell has several states in r²SCAN, and a calculation can end in one that is up to 0.1 eV per atom above the lowest.", "r²SCAN+rVV10 can give a metal moments that are too large, or that the real one lacks, and can choose the wrong order.", "The moment on Ce is the spin alone, without the orbital moment, which opposes the spin and is usually larger."], "caution": "Some of these results are doubtful; see the notes after them.", "structure": {"cell": {"a": 4.196, "b": 5.937, "c": 8.395}, "sites": [["Ce", "1a", 0, 0, 0], ["Ce", "1c", 0, 0, 0.5], ["Ce", "2t", 0.5, 0.5, 0.255], ["As", "1e", 0, 0.5, 0], ["P", "1g", 0, 0.5, 0.5], ["P", "2s", 0.5, 0, 0.2505]], "relaxed_in": "r²SCAN+rVV10", "starting_structure": "a calculated one from the Open Quantum Materials Database"}, "values": {"magnetic_order": "ferromagnetic", "kind_of_order_is_decided_in_this_method": false, "net_moment_μB_per_formula_unit": 3.6, "magnetisation_T": 0.2, "site_moments_μB": {"Ce1": 0.86, "Ce2": 0.87, "Ce3": 0.86, "P2": -0.03}, "spin_polarisation_at_fermi_level_percent": 86, "list_of_orders": [{"order": "parallel spins", "energy_meV_per_magnetic_atom": 0}, {"order": "spins opposed in none of the Ce3–Ce3 pairs at 4.11 Å, half of the Ce2–Ce3 pairs at 4.18 Å and half of the Ce1–Ce2 pairs at 4.20 Å", "energy_meV_per_magnetic_atom": 1.6}, {"order": "spins opposed in all of the Ce3–Ce3 pairs at 4.11 Å, half of the Ce2–Ce3 pairs at 4.18 Å and half of the Ce1–Ce2 pairs at 4.20 Å", "energy_meV_per_magnetic_atom": 1.9}]}, "ground_state": {"method": "r²SCAN+rVV10", "program": "dft", "energy_above_hull_meV_per_atom": 4}, "notes_on_the_results": {"notes": ["By their coarse meshes of k-points, the list's energies can be several meV off.", "The magnetic order is undecided, since the lowest states are too close to rank with confidence. One of them has opposed spins and no net moment, and the values are for another.", "This is the lowest state found from 25 collinear starts. The list's distances and energies, per Ce, are from rougher runs with fewer k-points, on the structure relaxed from parallel spins. With the full k-points, and relaxed only where that promised a gain, the best other state of short period (spins opposed in all of the Ce3–Ce3 pairs at 4.11 Å, half of Ce2–Ce3 at 4.18 Å and all of Ce1–Ce2 at 4.20 Å) lies 1.6 meV per Ce higher. An order that turns over less often, as with two layers up and two down, or unevenly, as with one spin in four, lies closer to parallel spins, at +1.5 meV per Ce with the full k-points, but isn't counted as the best other state. The list leaves out further states, from +2.2 up."]}}